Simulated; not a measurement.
{"formula": "VRh4Zn2Ge", "space_group": "P4/mmm", "property": "orbital make-up of the electronic states", "method": {"name": "r²SCAN, with Löwdin's projections of the states", "program": "our DFT code", "known_error": "In our tests on 61 crystals, our DFT code and VASP agreed within 0.05 eV on a centre and 1 point on a share nine times in ten, but another choice of orbitals often changes a share by 10 to 60% of itself, and typically moves a centre by 0.1 eV, or by 0.3 for an early metal's d and 0.7 for a metal's p."}, "notes": ["Our DFT code projects the states on free atoms' orbitals, made orthogonal by Löwdin's method, and our own script averages over energy, so counts and shares are approximate.", "A shell's centre is the mean energy of the middle 80% of its filled states, over all its element's atoms, and its marks are the means around their 10% and 90% points. Its count includes its share of the bonds, so a formally empty shell has one too.", "In our tests against measurement (in arXiv:1505.05245 and arXiv:2007.11150), r²SCAN put the d states of Zn and Cd 1.6 to 3.2 eV too high.", "Energies are from the Fermi level, and states are counted down to −12 eV, or −17 for V 3d, Zn 3d, Ge 4s and Ge 4p. A shell may have gaps between its marks, so its centre is a mean and needn't be a level. Weight in a distant band can pull a mark far out, and the centre too.", "Densities of states are of both spins, and are converged to about 5%, except beside narrow peaks and in dips. Those at the Fermi level are averaged over about 0.1 eV, so beside a steep edge they take in its tail.", "The rest of the states lies in shells that aren't named, such as most elements' outer s, or in no orbital, as between the atoms. Most metals' empty p shells aren't projected on, so their neighbours' counts and shares take in part of that weight.", "The remaining notes are on the crystal's structure and ground state.", "r²SCAN can give a metal moments that are too large, or that the real one lacks, and can choose the wrong order."], "structure": {"cell": {"a": 4.229, "c": 6.018}, "sites": [["V", "1a", 0, 0, 0], ["Rh", "4i", 0, 0.5, 0.2551], ["Zn", "1b", 0, 0, 0.5], ["Zn", "1c", 0.5, 0.5, 0], ["Ge", "1d", 0.5, 0.5, 0.5]], "relaxed_in": "r²SCAN", "starting_structure": "a calculated one from the Open Quantum Materials Database"}, "values": {"filled_shells": {"V 3d": {"electrons_per_atom": 3.7, "centre_eV": -2.32, "lower_mark_eV": -4.8, "upper_mark_eV": -0.2}, "Rh 4d": {"electrons_per_atom": 8.5, "centre_eV": -3.12, "lower_mark_eV": -5.6, "upper_mark_eV": -1.4}, "Zn 3d": {"electrons_per_atom": 10.0, "centre_eV": -7.58, "lower_mark_eV": -7.9, "upper_mark_eV": -6.6}, "Ge 4s": {"electrons_per_atom": 1.4, "centre_eV": -10.25, "lower_mark_eV": -11.4, "upper_mark_eV": -5.1}, "Ge 4p": {"electrons_per_atom": 2.9, "centre_eV": -4.99, "lower_mark_eV": -7.7, "upper_mark_eV": -1.9}}, "states_at_the_fermi_level_per_eV_per_atom": 0.28, "mean_states_per_eV_per_atom_in_ranges_from_the_fermi_level": {"−1.5 to 0 eV": 0.45, "−0.3 to 0 eV": 0.55, "0 to 0.3 eV": 0.39, "0 to 1.5 eV": 0.72}, "shares_at_the_fermi_level_percent": {"Rh 4d": 54, "V 3d": 31, "Ge 4p": 5, "the rest": 9}, "states_at_the_fermi_level_per_eV_per_atom_of_its_element": {"V 3d": 0.71, "Rh 4d": 0.31, "Zn 3d": 0.004, "Ge 4s": 0.006, "Ge 4p": 0.11}}, "ground_state": {"method": "r²SCAN", "program": "our DFT code", "energy_above_hull_meV_per_atom": 27, "magnetic_order": "antiferromagnetic"}, "notes_on_the_results": {"notes": ["Within 1.5 eV of the Fermi level the density of states, per eV and atom and averaged over about 0.1 eV, is highest (1.09) at the lower end of that range. Within 1.5 eV of the Fermi level it is lowest (0.26) at −0.55 eV."]}, "run_times": {"this_property": ["Our DFT code, r²SCAN single point with density of states (16 atoms, 7×7×7 k-mesh, 12×12×12 k-mesh for the density of states, spin-polarised): 84 s on 16 vCPUs (AMD EPYC)."]}}